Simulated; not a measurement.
{"formula": "NaCeCdCl6", "space_group": "P-31c", "property": "Bader charges", "method": {"name": "r²SCAN+U (U = 1 eV on Ce), with Bader's analysis of the density", "program": "our DFT code", "known_error": "In our tests on over 100 crystals, our DFT code's and VASP's mean charges of an element differed by 0.01 e in the median, and by about 0.3 e at most, in perchlorates, where our DFT code's match a calculation with all the electrons."}, "notes": ["A Bader charge is not an oxidation state: in a salt it's usually smaller, and in an alloy it also counts how the atoms share the space.", "Our own script averages the atoms' charges, and gives any maximum of the density on a bond between two like atoms of a non-metal or metalloid to those atoms.", "The remaining notes are on the crystal's structure and ground state.", "In our tests on UO₂, CeO₂ and CeF₃, the gap in r²SCAN+U was about 1 to 3 eV too narrow (against the measured gaps in Chen and Kaltsoyannis, J. Phys. Chem. C 126, 11426, 2022; Lukens et al., Chemical Science, 2023; and Itoh et al., Journal of Luminescence, 2009).", "r²SCAN+U can choose the wrong magnetic order, or give one to a crystal that really has none."], "caution": "The crystal's structure or ground state is in some doubt; see the notes after the results.", "structure": {"cell": {"a": 6.894, "c": 12.32}, "sites": [["Na", "2b", 0, 0, 0], ["Ce", "2c", "1/3", "2/3", 0.25], ["Cd", "2d", "2/3", "1/3", 0.25], ["Cl", "12i", 0.015, 0.3537, 0.6279]], "relaxed_in": "r²SCAN+U (U = 1 eV on Ce)", "starting_structure": "a calculated one from the Alexandria database"}, "values": {"mean_charges_e": {"Na": 0.9, "Ce": 2.11, "Cd": 1.23, "Cl": -0.71}, "mean_basin_volumes_Å3": {"Na": 10.0, "Ce": 20.2, "Cd": 15.9, "Cl": 34.1}}, "ground_state": {"method": "r²SCAN+U", "program": "our DFT code", "energy_above_hull_meV_per_atom": 43, "magnetic_order": "ferromagnetic", "kind_of_order_is_decided_in_this_method": false}, "notes_on_the_results": {"notes": ["The remaining notes are on the crystal's structure and ground state.", "The magnetic order is undecided, since the lowest states are too close to rank with confidence."]}, "run_times": {"this_property": ["Our DFT code, r²SCAN+U single point with Bader charges (18 atoms, 75 k-points, spin-polarised): 28 s on 16 vCPUs (Intel Xeon)."]}}